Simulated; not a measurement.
{"step": "H2O2* → OOH* + H*", "covered_by": "(Cp)*, 4 in the cell, or 2.3 a nm²", "abbreviations": {"Cp": "cyclopentadienyl, C5H5"}, "face": "Mo(110)", "about": "Part of a network of reactions for the thermal atomic layer deposition of Mo on itself. The slab was cut from the crystal at rev-vdW-DF2's lattice (a = 3.149 Å), and is 6.7 Å thick, with its lowest 50% of atoms held. In rev-vdW-DF2's tests of this slab with Cl, CO and an adatom, a finer k-mesh than the energies' moved an energy of adsorption by up to 0.03 eV (1.5%), a wider cell (where the site was the same) by 0.02 eV (0.8%), and more held layers by 0.02 eV (0.9%), where the percentages are of those energies' mean size. ", "method": "Plane-wave PAW DFT in our DFT code. rev-vdW-DF2 made the structures and vibrations, from starts that learned potentials proposed, and r²SCAN+rVV10, optB88-vdW and RPBE are single points on those structures. optB88-vdW is close kin to rev-vdW-DF2, so their agreement shows little. RPBE has no dispersion, so it binds large fragments too weakly, to the slab and to each other. A star marks what is adsorbed. Energies are electronic, with no zero-point energy unless they say so. PET-MAD ran with D3 dispersion. The slab is Mo100, with its lowest 50 atoms held, in a cell of 1.75 nm² by 22.5 Å, with a dipole correction. Its k-mesh is 2×2 shifted for structures and 3×3 for energies, which are extrapolated from a Gaussian smearing of 0.2 eV. Each energy had a search for lower electronic states. rev-vdW-DF2's also tested for a magnet, and the other methods have spin only where it found one. In a bond or a structure the slab's atoms are marked (s) and the layer's (l), and z is from the slab's highest atom under the layer alone. Atoms count as bonded within 1.22 times the sum of their covalent radii plus 0.1 Å, and hollows of different stacking aren't told apart. Wavenumbers are with the slab held still, so by the reduced mass the stretch of a bond to one of its atoms is too low, by up to about half where that atom is much the lighter. The layer is held still too, so the stretch of a heavy atom's bond to one of its light atoms can be several times too low. The layer's copies are spectators, and whatever the equation names is added to them. Every structure has that same count, which stay whole on the slab but are arranged anew, and its energy is taken against the layer alone, as its own search arranged it, which needn't be the lowest way. What is added can squeeze the spectators into the rest of a small cell, which can cost more than on a wide face at this coverage. Only a metal atom that is added, bare or in a complex, may bond to spectators, and not if one of its ligands is their like. Any other bond to one counts as another species, and so as another step. Whether such a layer would form, or last at a process's temperature, isn't tested here. Each reactant and product is at its lowest found, in a cell of its own with the whole layer.", "the_layer_alone_in_rev-vdW-DF2": {"copies_by_their_bonds": {"C to 1 Mo; C to 2 Mo (×4)": 4}}, "search": "The learned potential PET-MAD began 36 scans and 80 guesses with the bonds half made, tried tops in 64 further arrangements of the spectators, and refined the lowest. DFT tried 4 of its lowest paths, and a lower one may exist. Moves between sites, of the spectators too, are taken to be faster than the step.", "known_errors": ["Against 15 barriers of small molecules on Ru, Rh, Ir and NiAl, derived from measurements (three are those of functionals that match molecular beams, one of them RPBE), the mean absolute error was 0.41 eV (46% of the mean size) in rev-vdW-DF2, 0.50 (55%) in r²SCAN+rVV10, 0.35 (39%) in optB88-vdW and 0.16 (18%) in RPBE. On average rev-vdW-DF2 put the 7 from the gas 0.56 eV (77%) too low, the 5 splittings on the surface 0.29 eV (31%) too low and the 3 recombinations 0.28 eV (22%) too high. In rev-vdW-DF2, 29 differences between them of over 0.2 eV (0.87 on average) were 58% off, and 86% had the right sign. So rev-vdW-DF2 missed our pass mark (0.2 eV and 25%, with differences under 50% off and 85% right in sign). RPBE met it. Trends between faces are barely tested. No measured case had a halogen, a precursor or a large ligand, or was on Mo or a silicide.", "That check is of clean faces. Among spectators only two values were checked, water's binding among O on Ru and CO's barrier to burning among O on Rh (with 0.44 of a layer, against the measured 0.5), and the mean absolute error was 0.18 eV (20% of the mean size) in rev-vdW-DF2, 0.33 (37%) in r²SCAN+rVV10, 0.18 (21%) in optB88-vdW and 0.27 (30%) in RPBE. These are too few for a pass.", "A lower arrangement may exist. A fragment that is no step's reactant has seldom had such a start.", "Of 161 random states and tops on covered faces, a search twice as long from another seed found one lower by over 0.1 eV for 29 (18%), by 1.12 eV at most, and only a higher one for 25. It found one for 1 of the 2 that had none.", "In 14 random cases with no spin in the narrower cells, VASP's r²SCAN+rVV10 gave the saddles' heights over their two ends within 0.008 eV of this program's on average (1.0% of their mean size), and 0.04 eV at worst."], "outcome": "On the lowest proposed path DFT couldn't converge this step's saddle, so the barrier is only an estimate, which may be too high or too low. The top is no stationary point: DFT relaxed it with its reacting coordinates held where PET-MAD's path was highest, and with springs on any other bond within the adsorbate that was about to part. ", "in_rev-vdW-DF2": {"apart": {"H*": "H to 3 Mo"}, "at_the_top": {"bonds_to_the_slab_Å": {"O1–Mo(s)": [2.11], "O3–Mo(s)": [2.18, 2.34], "H4–Mo(s)": [1.88]}, "own_bonds_Å": {"O1–H2": 0.98, "O1–O3": 1.61}, "bader_charge_e": -1.01, "bader_charges_e": {"O1": -0.84, "H2": 0.53, "O3": -0.69, "H4": -0.01}, "work_function_eV": {"the_layer_alone": 3.47, "with_it": 3.5}, "wavenumbers_cm-1": "775i 65 194 235 318 377 483 586 881 1076 1221 3549", "to_the_nearest_spectators_Å": ["H2–H(l) 1.63", "O1–H(l) 2.18", "H4–C(l) 2.53"]}}, "notes": ["H2O2* has no energy on this layer, as no state was found in which both stay whole, with no bond between them that would count as another species.", "OOH* has no energy on this layer, as no state was found in which both stay whole, with no bond between them that would count as another species.", "Some of the clean face's values are from a cell of another width.", "The clean face's top is no saddle."], "run_times": ["a search for a fragment's layers with the learned potential PET-MAD (190 atoms): 2,971 s on 16 vCPUs (AMD EPYC).", "anneals by molecular dynamics, and relaxations with a learned potential, and not DFT (140 atoms): 164 s on one shared H100.", "relaxations with a learned potential, and not DFT (140 atoms): 1 s on one shared H100.", "rev-vdW-DF2 relaxation of a slab in our DFT code, 4 runs (140 atoms): 162 to 389 s each on 16 vCPUs (AMD EPYC).", "rev-vdW-DF2 single point on a slab in our DFT code, with a search for lower electronic states, 4 runs (140 to 144 atoms): 57 to 584 s each on 16 vCPUs (AMD EPYC).", "a search for a fragment's poses with the learned potential PET-MAD (104 atoms): 360 s on 16 vCPUs (AMD EPYC).", "a search for a step's saddles with the learned potential PET-MAD, 2 runs (104 to 144 atoms): 4,035 to 7,072 s each on 16 vCPUs (Intel Xeon).", "a search for a fragment's poses among spectators with the learned potential PET-MAD (144 atoms): 792 s on 16 vCPUs (Intel Xeon).", "rev-vdW-DF2 search for a saddle and its ends in our DFT code, with the learned potential PET-MAD choosing the steps (144 atoms): 7,015 s on 16 vCPUs (AMD EPYC).", "r²SCAN+rVV10 single point on a slab in our DFT code, with a search for lower electronic states, 2 runs (140 to 144 atoms): 293 to 674 s each on 16 vCPUs (AMD EPYC, Intel Xeon).", "optB88-vdW single point on a slab in our DFT code, with a search for lower electronic states, 2 runs (140 to 144 atoms): 139 to 232 s each on 16 vCPUs (AMD EPYC, Intel Xeon).", "RPBE single point on a slab in our DFT code, with a search for lower electronic states, 2 runs (140 to 144 atoms): 87 to 93 s each on 16 vCPUs (AMD EPYC).", "rev-vdW-DF2 force constants of an adsorbate by finite differences in our DFT code (144 atoms): 1,711 s on 16 vCPUs (Intel Xeon)."]}